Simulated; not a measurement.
{"formula": "BiSb3Se6", "space_group": "P2_1/m", "property": "infrared spectrum", "method": {"name": "r²SCAN+rVV10, from the harmonic vibrations at Γ and the Born charges, with the response to a field in r²SCAN", "program": "dft", "known_error": "In our tests of r²SCAN on 200 measured infrared and Raman lines of 41 crystals, half of the frequencies were within 1.6% and nine in ten within 7%, soft ones worst, but no intensity was compared with a measurement."}, "notes": ["By symmetry, the optical modes are 20Ag + 10Bg, seen in Raman spectra alone; and 9Au + 18Bu, seen in infrared spectra alone.", "Only a few kinds of bond are examined in naming a mode's motion, so it may also stretch others.", "The lines are at their harmonic, transverse frequencies. Stability away from Γ wasn't calculated. Intensities are areas, averaged over directions and for a mole of the formula as it's written. A relative one has the largest as 100, and is null where symmetry forbids the line. Brackets give the direction of the field that is absorbed. Only the main shares of the kinetic energy are given.", "The remaining notes are on the crystal's structure and ground state.", "The ground state's band edges weren't searched for again with spin–orbit coupling, so its gap with that may be too wide. The ground state's two gaps alone don't show whether spin–orbit coupling has inverted the bands.", "Without spin–orbit coupling, the gap in r²SCAN+rVV10 of a compound of Pb, Bi or Po can be far wider than the real one, as it is in PbTe and Bi₂Te₃.", "With spin–orbit coupling a gap in r²SCAN+rVV10 is usually too narrow, unless the bands are inverted, so it needn't be nearer the real one than the gap without."], "caution": "Some of these results are doubtful; see the notes after them.", "values": {"infrared_active_lines": 27, "strongest_line_cm-1": 82, "its_intensity_km_per_mol": 1749, "total_intensity_km_per_mol": 5015, "highest_polar_longitudinal_frequency_cm-1": 215, "lines": [{"frequency_cm-1": 21, "symmetry": "Au (∥ b)", "relative_intensity": 0, "raman_active": false, "kinetic_energy": "Sb 49%, Se 41%"}, {"frequency_cm-1": 22, "symmetry": "Bu (⊥ b)", "relative_intensity": 7, "raman_active": false, "kinetic_energy": "Bi 38%, Se 37%, Sb 25%"}, {"frequency_cm-1": 26, "symmetry": "Ag", "relative_intensity": null, "raman_active": true, "kinetic_energy": "Se 42%, Bi 31%, Sb 27%"}, {"frequency_cm-1": 29, "symmetry": "Bg", "relative_intensity": null, "raman_active": true, "kinetic_energy": "Sb 46%, Se 38%, Bi 16%"}, {"frequency_cm-1": 36, "symmetry": "Ag", "relative_intensity": null, "raman_active": true, "kinetic_energy": "Bi 43%, Se 30%, Sb 27%"}, {"frequency_cm-1": 38, "symmetry": "Bu (⊥ b)", "relative_intensity": 20, "raman_active": false, "kinetic_energy": "Se 46%, Sb 35%, Bi 19%"}, {"frequency_cm-1": 42, "symmetry": "Bu (⊥ b)", "relative_intensity": 2, "raman_active": false, "kinetic_energy": "Se 44%, Sb 40%, Bi 17%"}, {"frequency_cm-1": 46, "symmetry": "Bg", "relative_intensity": null, "raman_active": true, "kinetic_energy": "Bi 71%, Se 17%"}, {"frequency_cm-1": 49, "symmetry": "Au (∥ b)", "relative_intensity": 2, "raman_active": false, "kinetic_energy": "Bi 49%, Sb 30%, Se 21%"}, {"frequency_cm-1": 49, "symmetry": "Ag", "relative_intensity": null, "raman_active": true, "kinetic_energy": "Sb 55%, Se 36%"}, {"frequency_cm-1": 53, "symmetry": "Bg", "relative_intensity": null, "raman_active": true, "kinetic_energy": "Sb 82%, Se 17%"}, {"frequency_cm-1": 54, "symmetry": "Au (∥ b)", "relative_intensity": 0, "raman_active": false, "kinetic_energy": "Sb 72%, Se 21%"}, {"frequency_cm-1": 54, "symmetry": "Ag", "relative_intensity": null, "raman_active": true, "kinetic_energy": "Sb 59%, Se 38%"}, {"frequency_cm-1": 55, "symmetry": "Bu (⊥ b)", "relative_intensity": 0, "raman_active": false, "kinetic_energy": "Sb 47%, Se 33%, Bi 20%"}, {"frequency_cm-1": 64, "symmetry": "Bg", "relative_intensity": null, "raman_active": true, "kinetic_energy": "Sb 59%, Se 39%"}, {"frequency_cm-1": 72, "symmetry": "Bu (⊥ b)", "relative_intensity": 22, "raman_active": false, "kinetic_energy": "Se 50%, Sb 26%, Bi 24%"}, {"frequency_cm-1": 74, "symmetry": "Ag", "relative_intensity": null, "raman_active": true, "kinetic_energy": "Bi 34%, Sb 33%, Se 33%"}, {"frequency_cm-1": 74, "symmetry": "Bg", "relative_intensity": null, "raman_active": true, "kinetic_energy": "Sb 57%, Se 42%", "motion": "stretches Sb–Se"}, {"frequency_cm-1": 82, "symmetry": "Au (∥ b)", "relative_intensity": 100, "raman_active": false, "kinetic_energy": "Se 60%, Sb 37%", "motion": "stretches Sb–Se"}, {"frequency_cm-1": 82, "symmetry": "Ag", "relative_intensity": null, "raman_active": true, "kinetic_energy": "Sb 55%, Se 43%"}, {"frequency_cm-1": 84, "symmetry": "Ag", "relative_intensity": null, "raman_active": true, "kinetic_energy": "Bi 38%, Se 37%, Sb 25%"}, {"frequency_cm-1": 88, "symmetry": "Bu (⊥ b)", "relative_intensity": 8, "raman_active": false, "kinetic_energy": "Se 57%, Sb 42%"}, {"frequency_cm-1": 88, "symmetry": "Au (∥ b)", "relative_intensity": 7, "raman_active": false, "kinetic_energy": "Se 65%, Sb 32%", "motion": "stretches Sb–Se"}, {"frequency_cm-1": 93, "symmetry": "Ag", "relative_intensity": null, "raman_active": true, "kinetic_energy": "Se 59%, Sb 41%", "motion": "stretches Sb–Se"}, {"frequency_cm-1": 97, "symmetry": "Bu (⊥ b)", "relative_intensity": 22, "raman_active": false, "kinetic_energy": "Se 74%, Sb 19%"}, {"frequency_cm-1": 100, "symmetry": "Ag", "relative_intensity": null, "raman_active": true, "kinetic_energy": "Se 78%, Sb 18%"}, {"frequency_cm-1": 102, "symmetry": "Bu (⊥ b)", "relative_intensity": 39, "raman_active": false, "kinetic_energy": "Se 53%, Sb 46%", "motion": "stretches Sb–Se"}, {"frequency_cm-1": 104, "symmetry": "Bg", "relative_intensity": null, "raman_active": true, "kinetic_energy": "Se 98%"}, {"frequency_cm-1": 108, "symmetry": "Ag", "relative_intensity": null, "raman_active": true, "kinetic_energy": "Se 73%, Sb 23%"}, {"frequency_cm-1": 118, "symmetry": "Au (∥ b)", "relative_intensity": 12, "raman_active": false, "kinetic_energy": "Se 77%, Sb 19%", "motion": "stretches Sb–Se"}, {"frequency_cm-1": 120, "symmetry": "Ag", "relative_intensity": null, "raman_active": true, "kinetic_energy": "Se 91%"}, {"frequency_cm-1": 124, "symmetry": "Bu (⊥ b)", "relative_intensity": 0, "raman_active": false, "kinetic_energy": "Se 90%", "motion": "stretches Sb–Se"}, {"frequency_cm-1": 124, "symmetry": "Bg", "relative_intensity": null, "raman_active": true, "kinetic_energy": "Se 81%, Sb 18%", "motion": "stretches Sb–Se"}, {"frequency_cm-1": 129, "symmetry": "Au (∥ b)", "relative_intensity": 3, "raman_active": false, "kinetic_energy": "Se 91%", "motion": "stretches Sb–Se"}, {"frequency_cm-1": 130, "symmetry": "Bg", "relative_intensity": null, "raman_active": true, "kinetic_energy": "Se 97%", "motion": "stretches Sb–Se"}, {"frequency_cm-1": 130, "symmetry": "Bu (⊥ b)", "relative_intensity": 0, "raman_active": false, "kinetic_energy": "Se 82%"}, {"frequency_cm-1": 131, "symmetry": "Au (∥ b)", "relative_intensity": 8, "raman_active": false, "kinetic_energy": "Se 93%", "motion": "stretches Sb–Se"}, {"frequency_cm-1": 138, "symmetry": "Ag", "relative_intensity": null, "raman_active": true, "kinetic_energy": "Se 82%, Sb 17%", "motion": "stretches Sb–Se"}, {"frequency_cm-1": 138, "symmetry": "Bg", "relative_intensity": null, "raman_active": true, "kinetic_energy": "Se 81%, Sb 17%", "motion": "stretches Sb–Se"}, {"frequency_cm-1": 140, "symmetry": "Bu (⊥ b)", "relative_intensity": 2, "raman_active": false, "kinetic_energy": "Se 90%"}, {"frequency_cm-1": 143, "symmetry": "Au (∥ b)", "relative_intensity": 0, "raman_active": false, "kinetic_energy": "Se 84%"}, {"frequency_cm-1": 145, "symmetry": "Bu (⊥ b)", "relative_intensity": 0, "raman_active": false, "kinetic_energy": "Se 79%, Sb 21%", "motion": "stretches Sb–Se"}, {"frequency_cm-1": 147, "symmetry": "Ag", "relative_intensity": null, "raman_active": true, "kinetic_energy": "Se 83%"}, {"frequency_cm-1": 147, "symmetry": "Bg", "relative_intensity": null, "raman_active": true, "kinetic_energy": "Se 90%"}, {"frequency_cm-1": 155, "symmetry": "Ag", "relative_intensity": null, "raman_active": true, "kinetic_energy": "Se 89%"}, {"frequency_cm-1": 162, "symmetry": "Ag", "relative_intensity": null, "raman_active": true, "kinetic_energy": "Se 92%"}, {"frequency_cm-1": 169, "symmetry": "Bu (⊥ b)", "relative_intensity": 2, "raman_active": false, "kinetic_energy": "Se 74%, Bi 15%"}, {"frequency_cm-1": 171, "symmetry": "Ag", "relative_intensity": null, "raman_active": true, "kinetic_energy": "Se 55%, Sb 42%", "motion": "stretches Sb–Se"}, {"frequency_cm-1": 172, "symmetry": "Bu (⊥ b)", "relative_intensity": 8, "raman_active": false, "kinetic_energy": "Se 65%, Sb 33%", "motion": "stretches Sb–Se"}, {"frequency_cm-1": 183, "symmetry": "Bu (⊥ b)", "relative_intensity": 5, "raman_active": false, "kinetic_energy": "Se 63%, Sb 34%", "motion": "stretches Sb–Se"}, {"frequency_cm-1": 190, "symmetry": "Ag", "relative_intensity": null, "raman_active": true, "kinetic_energy": "Se 66%, Sb 33%", "motion": "stretches Sb–Se"}, {"frequency_cm-1": 196, "symmetry": "Bu (⊥ b)", "relative_intensity": 7, "raman_active": false, "kinetic_energy": "Se 55%, Sb 43%", "motion": "stretches Sb–Se"}, {"frequency_cm-1": 197, "symmetry": "Ag", "relative_intensity": null, "raman_active": true, "kinetic_energy": "Se 57%, Sb 41%", "motion": "stretches Sb–Se"}, {"frequency_cm-1": 198, "symmetry": "Ag", "relative_intensity": null, "raman_active": true, "kinetic_energy": "Se 55%, Sb 44%", "motion": "stretches Sb–Se"}, {"frequency_cm-1": 205, "symmetry": "Bu (⊥ b)", "relative_intensity": 7, "raman_active": false, "kinetic_energy": "Se 58%, Sb 41%", "motion": "stretches Sb–Se"}, {"frequency_cm-1": 211, "symmetry": "Ag", "relative_intensity": null, "raman_active": true, "kinetic_energy": "Se 60%, Sb 39%", "motion": "stretches Sb–Se"}, {"frequency_cm-1": 213, "symmetry": "Bu (⊥ b)", "relative_intensity": 0, "raman_active": false, "kinetic_energy": "Se 59%, Sb 40%", "motion": "stretches Sb–Se"}]}, "structure": {"cell": {"a": 11.912, "b": 4.034, "c": 12.282, "beta": 105.68}, "sites": [["Bi", "2e", 0.1757, 0.25, 0.4963], ["Sb", "2e", 0.3521, 0.25, 0.9323], ["Sb", "2e", 0.5865, 0.25, 0.6448], ["Sb", "2e", 0.9426, 0.25, 0.1678], ["Se", "2e", 0.1313, 0.25, 0.9836], ["Se", "2e", 0.2521, 0.25, 0.2946], ["Se", "2e", 0.5859, 0.25, 0.9066], ["Se", "2e", 0.6128, 0.25, 0.4397], ["Se", "2e", 0.7589, 0.25, 0.2428], ["Se", "2e", 0.975, 0.25, 0.6204]], "relaxed_in": "r²SCAN+rVV10", "starting_structure": "a calculated one from the Alexandria database"}, "ground_state": {"method": "r²SCAN+rVV10", "program": "dft", "energy_above_hull_meV_per_atom": 23, "magnetic_order": "none"}, "notes_on_the_results": {"notes": ["The Born charges, as means over directions and each element's atoms, are 6.07 for Bi, 4.55 for Sb and −3.29 for Se. A line's dipole needn't follow from the mean Born charges, since their principal values run from 3.54 to 8.02 for Bi, from 1.74 to 7.13 for Sb and from −5.41 to −1.10 for Se.", "Spin–orbit coupling may invert the bands, and these values, which leave it out, could then be far off."]}, "run_times": {"this_property": ["r²SCAN+rVV10 finite-difference Γ-point phonons with their ground state, 2 runs (20 atoms): 9.6 min (48 k-points) and 48 min (180 k-points) on 16 vCPUs (Intel Xeon).", "r²SCAN DFPT permittivity and Born charges with their ground state (20 atoms, 48 k-points, 144-point k-mesh for the density and further k-points of its own for the field's response): 22 s on one H100 GPU.", "Together these used 15 vCPU-hours and 22 s of an H100."]}}